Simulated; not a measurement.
{"formula": "CsLa(SeO3)2", "space_group": "C2/c", "property": "refractive index and optical absorption", "method": {"name": "r²SCAN by independent particles, moved to HSE06's gap, without excitons, local fields, phonons or spin–orbit coupling", "program": "dft", "known_error": "In our tests on 54 crystals with direct gaps over 1.2 eV, it missed the refractive index measured below the gap by 3% on average, while Abbe numbers were about a quarter too high, and absorption near the edge was often only half the measured."}, "notes": ["Local fields, which are strong in a molecule or a molecular ion, would lower the index most along its bonds, and can halve the birefringence. r²SCAN misplaces the f levels of La, so the transitions from or to them are unreliable.", "Coordinates of k are in the reciprocal axes of the conventional cell.", "The remaining notes are on the crystal's structure and ground state.", "The gap in r²SCAN is typically 20 to 30% too narrow, by our tests."], "structure": {"cell": {"a": 9.014, "b": 10.922, "c": 8.014, "beta": 109.08}, "sites": [["Cs", "4e", 0, 0.1625, 0.25], ["La", "4e", 0, 0.5607, 0.25], ["Se", "8f", 0.2067, 0.1191, 0.8025], ["O", "8f", 0.0967, 0.3909, 0.0694], ["O", "8f", 0.1788, 0.2681, 0.7444], ["O", "8f", 0.2282, 0.047, 0.6248]], "relaxed_in": "r²SCAN", "starting_structure": "a calculated one from the Alexandria database"}, "values": {"refractive_index_at_long_wavelengths": 1.8, "electronic_permittivity": 3.24, "refractive_index_at_589_nm": 1.83, "refractive_index_at_589_nm_by_polarisation": {"at 32° from c": 1.76, "at 51° from a": 1.86, "along b": 1.87}, "birefringence_at_long_wavelengths": 0.102, "birefringence_at_589_nm": 0.11, "abbe_number": 39, "onset_of_direct_absorption_at_1_per_μm_eV": 5.6, "onset_above_band_gap_eV": 0.11, "onset_of_direct_absorption_at_10_per_μm_eV": 5.67, "direct_absorption_at_589_nm_per_μm": 0, "efficiency_of_an_ideal_solar_cell_0.5_μm_thick_by_direct_absorption_percent": 0.0}, "ground_state": {"method": "r²SCAN", "program": "dft", "energy_above_hull_meV_per_atom": 0, "magnetic_order": "none"}, "notes_on_the_results": {"notes": ["Every transition is moved up by 0.97 eV, which makes the least direct gap 5.57 eV, as in HSE06. The band gap in HSE06 is 5.49 eV, and without phonons nothing is absorbed between the two.", "The transition across r²SCAN's least direct gap, at the zone-boundary point k = (0, 1, 0), is forbidden or nearly so: its Kane energy 2|p|²/m is under 0.01 eV. The first transition at that point whose mean Kane energy is 1 eV or more lies 0.86 eV higher.", "Some polarisation reaches 1 per μm at 5.59 eV, and at 5.84 eV all of them do, a spread of 0.25 eV. The first polarisation lies nearly perpendicular to the bc plane and the last at 23° from c, 77° apart.", "Up to 13 eV, the mean ε₂, smoothed by 0.1 eV, has peaks of 1.8 at 5.9 eV, 3.3 at 7.7 eV, 3.1 at 9.0 eV and 3.8 at 11.0 eV.", "The onsets share the error of HSE06's gap. In our tests on crystals other than halides to which it gave 4 to 6 eV, HSE06 missed 14 measured band gaps by 0.4 eV on average, nearly always too narrow, and 28 edges of absorption by as much, either way."]}, "run_times": {"this_property": ["HSE06 single point with band energies (20 atoms, 18 k-points, bands at 5 k-points): 13 s on 16 vCPUs (AMD EPYC).", "r²SCAN single point with independent-particle optics (20 atoms, 45 k-points, 186 bands, k·p interpolation between the k-points): 2.5 min on 4 vCPUs (Intel Xeon).", "r²SCAN single point with independent-particle optics (20 atoms, 45 k-points, 1 k-point for the optics, 68 empty bands): 36 s on 4 vCPUs (Intel Xeon).", "Together these used 16 vCPU-minutes."]}}